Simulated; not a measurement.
{"formula": "Ca2Cu7Zn3", "space_group": "P2/m", "property": "optical response and colour of a metal", "method": {"name": "r²SCAN", "program": "dft", "known_error": "In our tests on 21 metals, its reflectance near 633 nm missed the measured one by 4 percentage points in the median, but by 19 to 28 in copper, TiN and AuAl₂, and in an earlier test by 38 in VN."}, "notes": ["The spectrum is that of independent particles, without local fields or spin–orbit coupling. The free electrons' damping isn't calculated, but taken as 0.1 eV. The transitions between bands are smeared by 0.1 eV, and their lifetimes, which would smooth peaks and dips, are left out.", "A reflectance is a flat surface's at normal incidence, and the colour is that of its mirror reflection in daylight. They and ε are means over polarisations. The film is free-standing and has that mean ε, and the sunlight is AM1.5G. The sphere is far smaller than the wavelength, and a value for a range is a mean over photon energy.", "r²SCAN puts the filled d bands of Cu too high, so any transitions from them begin too low, in a true metal by some tenths of an eV.", "The lowest plasmon is taken as the first energy at which ε₁ rises through zero with an ε₂ under 2, or under 5 if that zero is sharp. The strongest peak of energy loss can lie far higher. Over 8 eV ε₁ often grazes zero, so the plasmon can be many eV wide, and another zero could have counted. Its energy hasn't been tested against measurement."], "structure": {"cell": {"a": 5.107, "b": 4.064, "c": 8.893, "beta": 90.55}, "sites": [["Ca", "2m", 0.2502, 0, 0.247], ["Cu", "1b", 0, 0.5, 0], ["Cu", "1e", 0.5, 0.5, 0], ["Cu", "1f", 0, 0.5, 0.5], ["Cu", "2m", 0.2448, 0, 0.5816], ["Cu", "2m", 0.2513, 0, 0.9192], ["Zn", "1h", 0.5, 0.5, 0.5], ["Zn", "2n", 0.2429, 0.5, 0.753]], "relaxed_in": "r²SCAN", "starting_structure": "a guess, made by putting other elements into another crystal's structure, and relaxing or resizing it with learned potentials"}, "values": {"unscreened_plasma_energy_of_free_electrons_eV": 6.58, "least_unscreened_plasma_energy_over_polarisations_eV": 5.32, "polarisation_of_plasmon_and_onset": "in the direction in which the crystal conducts best", "lowest_plasmon_eV": 11.85, "interband_onset_eV": null, "reflectance_percent": {"450 nm": 57, "550 nm": 75, "633 nm": 83, "650 nm": 84}, "permittivity_at_633_nm": {"ε1": -15, "ε2": 6.3}, "interband_ε2": {"0.5 eV": 100, "0.75 eV": 36, "1 eV": 22, "1.25 eV": 17, "1.5 eV": 11, "2 eV": 5.6, "3 eV": 5.2, "5 eV": 4.6}, "plasmonic_quality_−ε1/ε2_at_633_nm": 2.3, "colour_CIELAB": {"L*": 89, "a*": 1, "b*": 14, "C*": 14}, "sunlight_absorbed_by_an_opaque_piece_percent": 20, "daylight_through_a_10_nm_film_percent": 47, "width_of_hyperbolic_range_eV": 0.0, "absorption_of_a_small_sphere_in_water_um2_per_um3": {"400 to 700 nm": 31, "700 to 1350 nm": 2.0}, "mean_interband_ε2_from_800_to_2500_nm": 30}, "ground_state": {"method": "r²SCAN", "program": "dft", "energy_above_hull_meV_per_atom": 0, "magnetic_order": "none"}, "notes_on_the_results": {"notes": ["The free electrons' plasma energy is 6.58 eV (8.2 along b, 5.9 at 17° from c and 5.3 at 18° from a). The plasmon is given for light polarised in the direction in which the crystal conducts best. That polarisation's ε₁ first rises through zero at 7.38 eV, but with an ε₂ of 2.0 that is too damped to count as a plasmon. With such a loss a zero counts only if its width is under a fifth of its energy, and this one's width is 3.10 eV. The lowest zero that is sharp, or has little loss, is the plasmon at 11.85 eV.", "For light polarised in the direction in which the crystal conducts best, the ε₂ of the transitions between bands is already over 1 at 0.3 eV, the lowest energy that is looked at, so no onset is given. A clear window, in which it stays under 1 just above the plasmon, is looked for only where the plasmon lies under 5 eV.", "At 633 nm, depending on the polarisation, the reflectance runs from 80 to 87%, a contrast of 7 points.", "The absorption of a small sphere of it in water has no strong, clear peak between 0.5 and 5 eV, but rises to 101 μm² per μm³ by 5 eV. The sphere's plasmon needs ε₁ near −3.5 and a small ε₂.", "From 7.38 eV to 7.84 eV, ε₁ is negative for one polarisation and positive for another. But to count as hyperbolic it has to be larger in size than ε₂ in both, and no such range is 0.05 eV wide. Within that stretch it comes nearest at 7.56 eV, where ε is −0.65 + 2.5i at 16° from c and 0.11 + 2.3i along b."]}, "run_times": {"this_property": ["r²SCAN single point with independent-particle optics (12 atoms, 336 k-points, 168-point k-mesh for the optics, 165 bands, k·p interpolation between the k-points): 57 s on 16 vCPUs (AMD EPYC)."]}}